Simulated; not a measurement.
{"formula": "Cu6GeTaS8", "space_group": "P6_3mc", "property": "relaxed structure and formation energy", "method": {"name": "r²SCAN", "program": "dft", "known_error": "On compounds other than oxides and halides in our tests, it missed measured formation enthalpies by 0.06 eV per atom and volumes by 1.6% on average. Its competing phases and elements may have used any of our builds. Put on one zero, their energies agreed within 0.13 meV per atom in nine of ten, but about one magnetic run in fifty ended in another state."}, "notes": ["A learned potential took the relaxation's first steps, and DFT finished it. No distortion of lower symmetry was looked for, except any that an order of spins or orbitals brings, so the crystal may be unstable against one.", "The values with spin–orbit coupling rest on a further run, with no atom moved. All the others leave it out.", "The hull is built from a list of measured and predicted phases of these elements, in the same method. Most of those were relaxed by a learned potential and then loosely by DFT, which in a few left the potential's cell as it was.", "In our tests the cohesive energies of 22 transition metals missed by 0.4 eV per atom on average, and a compound carries its elements' errors in proportion.", "The states at the Fermi level are averaged over about 0.1 eV.", "A label such as Cu1 counts that element's sites, in the structure's order.", "Our list of phases has no other structure of this formula, so none was compared."], "structure": {"cell": {"a": 7.51, "c": 12.418}, "sites": [["Cu", "6c", 0.1595, 0.8405, 0], ["Cu", "6c", 0.495, 0.505, 0.2455], ["Ge", "2a", 0, 0, 0.2465], ["Ta", "2b", "1/3", "2/3", 0.8741], ["S", "2a", 0, 0, 0.4282], ["S", "2b", "1/3", "2/3", 0.6885], ["S", "6c", 0.1645, 0.8355, 0.1827], ["S", "6c", 0.5004, 0.4996, 0.9353]], "relaxed_in": "r²SCAN", "before_relaxation": {"source": "a guess, made by putting other elements into another crystal's structure, and relaxing or resizing it with learned potentials", "space_group": "P6_3mc", "cell": {"a": 7.516, "c": 12.381}, "sites": [["Cu", "6c", 0.1614, 0.8386, 0], ["Cu", "6c", 0.4952, 0.5048, 0.245], ["Ge", "2a", 0, 0, 0.2484], ["Ta", "2b", "1/3", "2/3", 0.8729], ["S", "2a", 0, 0, 0.4305], ["S", "2b", "1/3", "2/3", 0.6869], ["S", "6c", 0.1637, 0.8363, 0.1844], ["S", "6c", 0.4999, 0.5001, 0.9356]]}}, "values": {"formation_energy_eV_per_atom": -0.554, "energy_above_hull_meV_per_atom": 21, "cohesive_energy_eV_per_atom": 4.23, "band_gap_eV": 0.0, "states_at_fermi_level_per_eV_per_atom": 0.42, "unenhanced_sommerfeld_coefficient_mJ_per_K2_per_mol_of_atoms": 1.0, "density_g_per_cm3": 4.88, "volume_Å3_per_atom": 18.95, "magnetic_order": "none", "formation_energy_with_spin_orbit_eV_per_atom": -0.553, "band_gap_with_spin_orbit_eV": 0.0, "states_at_fermi_level_with_spin_orbit_per_eV_per_atom": 0.42, "dimensions_of_bonding": 3, "is_polar": true, "nearest_neighbours_Å": {"Cu–S": 2.26, "Ge–S": 2.26, "Ta–S": 2.3}, "neighbours": {"Cu1 and Cu2": "4 S at 2.26 to 2.36 Å and 1 Ta at 2.75 Å [CuS₄ tetrahedron, angles 106 to 115°]", "Ge": "4 S (1 at 2.26 and 3 at 2.28 Å) [GeS₄ tetrahedron]", "Ta": "4 S at 2.30 Å and 6 Cu at 2.75 Å [TaS₄ tetrahedron]", "S1 and S3": "1 Ge at 2.26 to 2.28 Å and 3 Cu at 2.26 to 2.29 Å", "S2 and S4": "1 Ta at 2.30 Å and 3 Cu at 2.34 to 2.36 Å"}, "shortest_distances_of_other_pairs_Å": {"Cu–Cu": 3.59, "Cu–Ge": 3.7}, "lowest_mixture_of_other_formulas": [{"formula": "Cu3GeS4", "space_group": "I-42m", "share_of_atoms": 0.5, "formation_energy_eV_per_atom": -0.429, "structure_is_from": "Alexandria"}, {"formula": "Cu3TaS4", "space_group": "P-43m", "share_of_atoms": 0.5, "formation_energy_eV_per_atom": -0.722, "structure_is_from": "the Materials Project"}], "energy_above_that_mixture_meV_per_atom": 21}, "notes_on_the_results": {"notes": ["Through its 4 S, each Cu shares an edge with 1 Ta, and corners with 8 Cu (Cu–S–Cu 105 to 112°) and 2 Ge. Through its 4 S, Ge shares corners with 12 Cu. Through its 4 S, Ta shares edges with 6 Cu.", "The formation energy is relative to fcc Cu, diamond Ge, bcc Ta and orthorhombic S₈.", "The relaxed crystal is itself among the listed phases, one built by analogy with a form of Cu₆GeWS₈.", "No lower state came from starting with parallel or opposed spins.", "Its Fermi level lies about 0.3 eV below a gap of about 1.0 eV, with 2 holes between them for every 32 atoms."]}, "run_times": {"relaxation_and_ground_state": ["The learned potential PET-MAD, first guess at the structure, which DFT may not use (32 atoms): 11 s on 4 vCPUs (Intel Xeon).", "r²SCAN single point, 2 runs (32 atoms): 48 s (75 k-points, light settings) and 71 s (18 k-points, spin-polarised) on 4 vCPUs (Intel Xeon).", "r²SCAN single point, 12 runs: from 12 s (32 atoms, 75 k-points, spin-polarised, light settings) to 2.5 min (64 atoms, 54 k-points, spin-polarised, light settings) on 16 vCPUs, summing to 8.7 min.", "r²SCAN relaxation (32 atoms, 75 k-points, 6 steps): 44 s on 16 vCPUs (Intel Xeon).", "r²SCAN single point with band energies (32 atoms, 108 k-points, bands at 60 k-points): 86 s on 16 vCPUs (Intel Xeon).", "r²SCAN single point with density of states (32 atoms, 48 k-points, 384-point k-mesh for the density of states): 31 s on 16 vCPUs (Intel Xeon).", "r²SCAN+SOC single point with density of states (32 atoms, 48 k-points, 384-point k-mesh for the density of states): 1.7 min on 16 vCPUs (Intel Xeon).", "Together these used 3.6 vCPU-hours."]}}